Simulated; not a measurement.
{"formula": "K3LuF6", "space_group": "C2/m", "property": "refractive index and optical absorption", "method": {"name": "r²SCAN by independent particles, moved to HSE06's gap, without excitons, local fields, phonons or spin–orbit coupling", "program": "dft", "known_error": "In our tests on 54 crystals with direct gaps over 1.2 eV, it missed the refractive index measured below the gap by 3% on average, while Abbe numbers were about a quarter too high, and absorption near the edge was often only half the measured."}, "notes": ["r²SCAN puts lutetium's filled 4f level too high, so it may form the valence top here or mix into it, where a real crystal's doesn't.", "The onsets rest on HSE06's gap, which is too narrow in such halides, and leave out excitons, which lower a real edge and so take back part of that error. In our tests on five, that gap lay from 1.5 eV under the measured edge of absorption to 0.3 above it.", "The remaining notes are on the crystal's structure and ground state.", "r²SCAN puts Lu's filled 4f levels above fluorine's 2p band, so a fluoride's gap can be too narrow in r²SCAN. In our tests two Lu fluorides' gaps lay 1.2 to 1.3 eV under those with Y in place of Lu, against 0.2 to 0.3 in HSE06.", "The gap of a halide in r²SCAN is typically 25 to 35% too narrow, by our tests."], "caution": "Some of these results are doubtful; see the notes after them.", "structure": {"cell": {"a": 10.886, "b": 6.369, "c": 6.415, "beta": 124.08}, "sites": [["K", "2a", 0, 0, 0], ["K", "4i", 0.2458, 0, 0.7219], ["Lu", "2d", 0, 0.5, 0.5], ["F", "4i", 0.2826, 0, 0.1613], ["F", "8j", 0.07, 0.2668, 0.3498]], "relaxed_in": "r²SCAN", "starting_structure": "a calculated one from the Alexandria database"}, "values": {"refractive_index_at_long_wavelengths": 1.39, "electronic_permittivity": 1.93, "refractive_index_at_589_nm": 1.39, "birefringence_at_long_wavelengths": 0.004, "birefringence_at_589_nm": 0.004, "abbe_number": 110, "onset_of_direct_absorption_at_1_per_μm_eV": 8.4, "onset_above_band_gap_eV": 0.15, "onset_of_direct_absorption_at_10_per_μm_eV": 10.43, "direct_absorption_at_589_nm_per_μm": 0, "efficiency_of_an_ideal_solar_cell_0.5_μm_thick_by_direct_absorption_percent": 0.0}, "measured": ["Measured on K3LuF6 (phase not stated): refractive index 1.466 (at 589 nm, least principal value, Np' of crystal grains, may not be principal index).", "Measured on K3LuF6 (phase not stated): refractive index 1.487 (at 589 nm, greatest principal value, Ng' of crystal grains, may not be principal index)."], "ground_state": {"method": "r²SCAN", "program": "dft", "energy_above_hull_meV_per_atom": 23, "magnetic_order": "none"}, "notes_on_the_results": {"notes": ["Every transition is moved up by 2.25 eV, which makes the least direct gap 8.25 eV, as in HSE06. That is also its band gap.", "The transition across r²SCAN's least direct gap, at Γ, is weak: its Kane energy 2|p|²/m is 0.43 eV, as a mean over polarisations. That is summed over the 2 transitions within about 0.03 eV of the lowest. The first transition at that point whose mean Kane energy is 1 eV or more lies 1.67 eV higher.", "The polarisations' onsets lie close together: their spread, from where one reaches 1 per μm to where all do, is 0.08 eV.", "Up to 15 eV, the mean ε₂, smoothed by 0.1 eV, has peaks of 1.9 at 11.4 eV and 2.6 at 12.8 eV.", "Spin–orbit coupling, which is left out, narrows the least direct gap by 0.20 eV, and may move the onsets by as much.", "The remaining notes are on the crystal's structure and ground state.", "The crystal's relaxation began in space group P-1 with 10 atoms in the primitive cell, and ended within 0.03 Å of the higher symmetry of space group C2/m.", "Another structure of this formula, one from the Materials Project in space group P2_1/c, lies 10 meV per atom below the crystal."]}, "run_times": {"this_property": ["HSE06 single point with band energies (10 atoms, 3×3×3 k-mesh, bands at 7 k-points): 11 s on 16 vCPUs (AMD EPYC).", "r²SCAN single point with independent-particle optics (10 atoms, 108 k-points, 92 bands, k·p interpolation between the k-points): 71 s on 4 vCPUs (Intel Xeon).", "r²SCAN single point with independent-particle optics (10 atoms, 108 k-points, 1 k-point for the optics, 30 empty bands): 31 s on 4 vCPUs (Intel Xeon).", "Together these used 9.7 vCPU-minutes."]}}